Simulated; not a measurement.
{"formula": "RbK2PuF6", "space_group": "P2_1/c", "property": "refractive index and optical absorption", "method": {"name": "r²SCAN by independent particles, moved to HSE06's gap, without excitons, local fields, phonons or spin–orbit coupling", "program": "dft", "known_error": "We have no test on magnets, and in our tests on 54 other crystals with direct gaps over 1.2 eV, it missed the refractive index measured below the gap by 3% on average."}, "notes": ["Spin–orbit coupling, which is left out, splits a partly filled f shell, and may change the gap and this spectrum markedly.", "The onsets share the error of HSE06's gap. We have no test on such magnets, and in our tests on four magnetic dioxides of actinides HSE06 missed the measured gap by 0.3 eV on average.", "The remaining notes are on the crystal's structure and ground state.", "A partly filled 5f shell has several states in r²SCAN, and a calculation can end in one that is up to 0.1 eV per atom above the lowest, with another gap and another ranking of the magnetic orders.", "r²SCAN puts the filled 5f levels of plutonium too high and the empty ones too low, so the real gap may be much wider than r²SCAN's, as it was by 1.5 to 2 eV in our tests of three dioxides.", "With spin–orbit coupling a gap in r²SCAN is usually too narrow, so it needn't be nearer the real one than the gap without.", "r²SCAN can choose the wrong magnetic order, or give one to a crystal that really has none."], "caution": "Some of these results are doubtful; see the notes after them.", "structure": {"cell": {"a": 6.556, "b": 6.809, "c": 11.072, "beta": 123.98}, "sites": [["Rb", "2a", 0, 0, 0], ["K", "4e", 0.2131, 0.044, 0.7254], ["Pu", "2d", 0.5, 0, 0.5], ["F", "4e", 0.1693, 0.1575, 0.4694], ["F", "4e", 0.2236, 0.7395, 0.3945], ["F", "4e", 0.4182, 0.1042, 0.2815]], "relaxed_in": "r²SCAN", "starting_structure": "a calculated one from the Alexandria database"}, "values": {"refractive_index_at_long_wavelengths": 1.43, "electronic_permittivity": 2.05, "refractive_index_at_589_nm": 1.44, "refractive_index_at_589_nm_by_polarisation": {"along b": 1.43, "perpendicular to the ab plane": 1.44, "along a": 1.45}, "birefringence_at_long_wavelengths": 0.012, "birefringence_at_589_nm": 0.013, "abbe_number": 69, "onset_of_direct_absorption_at_1_per_μm_eV": 5.76, "onset_above_band_gap_eV": 2.35, "onset_of_direct_absorption_at_10_per_μm_eV": 6.02, "direct_absorption_at_589_nm_per_μm": 0, "efficiency_of_an_ideal_solar_cell_0.5_μm_thick_by_direct_absorption_percent": 0.1}, "ground_state": {"method": "r²SCAN", "program": "dft", "energy_above_hull_meV_per_atom": 43, "magnetic_order": "ferromagnetic", "kind_of_order_is_decided_in_this_method": false}, "notes_on_the_results": {"notes": ["Every transition is moved up by 2.09 eV, which makes the least direct gap 3.41 eV, as in HSE06. That is also its band gap.", "The transition across r²SCAN's least direct gap, at Γ, is forbidden or nearly so: its Kane energy 2|p|²/m is under 0.01 eV. No transition at that point up to 3.0 eV higher has a mean Kane energy of 1 eV.", "Direct absorption that is under 1 per μm, but can still matter in a thick piece, begins at the least direct gap of 3.41 eV.", "Some polarisation reaches 1 per μm at 5.29 eV, but from 5.57 to 5.75 eV none does, and only at 5.79 eV do they all. The first polarisation lies along b and the last at 27° from a, 90° apart. In between, the strongest absorption falls back to 0.87 per μm, at 5.45 eV.", "Up to 10 eV, the mean ε₂, smoothed by 0.1 eV, has peaks of 0.55 at 6.1 eV, 0.43 at 6.8 eV and 0.27 at 8.8 eV.", "The shift exceeds the gap that it corrects, so the strength of the absorption near the edge is uncertain. Where that absorption is strong, the index is uncertain too, even at long wavelengths. In a magnet one shift for all transitions is crude, and those within an ion's own shell, which colour many such crystals, are missing. With Pu, spin–orbit coupling could lower the edge by anything from almost nothing to about 1.2 eV, and no value from this spectrum is corrected for that. If p, d or f levels of Pu form a band edge, spin–orbit coupling mixes them, which can brighten a weak or forbidden transition, though not one that parity forbids, and can shrink the spread between polarisations. r²SCAN misplaces the f levels of Pu, so the transitions from or to them are unreliable.", "A weaker band lies below the main absorption, and the onset at 1 per μm may be either's.", "The remaining notes are on the crystal's structure and ground state.", "The ground state's moments on plutonium are the spins alone, without the orbital moments that spin–orbit coupling brings. The real moments on plutonium, and their order, may be quite different, or they may vanish.", "The magnetic order is undecided, since the lowest states are too close to rank with confidence."]}, "run_times": {"this_property": ["HSE06 single point with band energies, 2 runs (20 atoms, 24 k-points, bands at 4 k-points, spin-polarised): 9.8 to 11 min each on 16 vCPUs (Intel Xeon).", "PBEsol+U single point, 2 runs (20 atoms, 8 k-points, spin-polarised): 23 to 80 s each on 4 vCPUs (Intel Xeon).", "PBEsol+U search for the lowest filling of the orbitals (20 atoms, 8 k-points, spin-polarised, light settings): 2.9 min on 4 vCPUs (Intel Xeon).", "r²SCAN single point with independent-particle optics, 2 runs (20 atoms, 96 k-points, spin-polarised): 4.7 min (1 k-point for the optics, 53 empty bands) and 28 min (103 empty bands, k·p interpolation between the k-points) on 16 vCPUs (Intel Xeon).", "Together these used 15 vCPU-hours."]}}